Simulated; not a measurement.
{"formula": "Ni4AlGe", "space_group": "Pmc2_1", "property": "Bader charges", "method": {"name": "r²SCAN, with Bader's analysis of the density", "program": "our DFT code", "known_error": "In our tests on over 100 crystals, our DFT code's and VASP's mean charges of an element differed by 0.01 e in the median, and by about 0.3 e at most, in perchlorates, where our DFT code's match a calculation with all the electrons."}, "notes": ["Sites are numbered by element in the order of the structure's list, and are given only where an element's atoms differ by 0.05 e or more.", "A Bader charge is not an oxidation state: in a salt it's usually smaller, and in an alloy it also counts how the atoms share the space.", "Our own script averages the atoms' charges, and gives any maximum of the density on a bond between two like atoms of a non-metal or metalloid to those atoms.", "Electrons between the atoms, as in an electride, count as an atom's unless the density has a maximum there."], "structure": {"cell": {"a": 3.76, "b": 7.288, "c": 4.96}, "sites": [["Ni", "2a", 0, 0.0312, 0], ["Ni", "2a", 0, 0.3131, 0.3928], ["Ni", "2b", 0.5, 0.1784, 0.7144], ["Ni", "2b", 0.5, 0.4797, 0.1256], ["Al", "2a", 0, 0.3589, 0.8706], ["Ge", "2b", 0.5, 0.1513, 0.2361]], "relaxed_in": "r²SCAN", "starting_structure": "a calculated one from the Materials Project"}, "values": {"mean_charges_e": {"Ni": -0.53, "Al": 1.98, "Ge": 0.12}, "charges_of_unlike_sites_e": {"Ni1": -0.23, "Ni2": -0.64, "Ni3": -0.52, "Ni4": -0.71}, "mean_basin_volumes_Å3": {"Ni": 12.5, "Al": 5.3, "Ge": 12.6}}, "ground_state": {"method": "r²SCAN", "program": "our DFT code", "energy_above_hull_meV_per_atom": 0, "magnetic_order": "none"}, "run_times": {"this_property": ["Our DFT code, r²SCAN single point with Bader charges (12 atoms, 630 k-points): 95 s on 4 vCPUs (AMD EPYC)."]}}